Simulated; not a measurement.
{"formula": "C9H10NO12Tb", "space_group": "P-1", "property": "orbital make-up of the electronic states", "method": {"name": "r²SCAN+rVV10, with Löwdin's projections of the states", "program": "our DFT code", "known_error": "In our tests on 61 crystals, our DFT code and VASP agreed within 0.05 eV on a centre and 1 point on a share nine times in ten, but another choice of orbitals often changes a share by 10 to 60% of itself, and typically moves a centre by 0.1 eV, or by 0.3 for an early metal's d and 0.7 for a metal's p."}, "notes": ["Our DFT code projects the states on free atoms' orbitals, made orthogonal by Löwdin's method, and our own script averages over energy, so counts and shares are approximate.", "A shell's centre is the mean energy of the middle 80% of its filled states, over all its element's atoms, and its marks are the means around their 10% and 90% points. Its count includes its share of the bonds, so a formally empty shell has one too.", "What a shell has below the lowest energy that is counted, as in the 2s bands of N, O and F, is left out, so its count can be short.", "Energies are from the valence-band top, and states are counted down to −12 eV. A shell may have gaps between its marks, so its centre is a mean and needn't be a level. Weight in a distant band can pull a mark far out, and the centre too.", "The shares of the highest filled and the lowest empty state are means over any states that are degenerate with them. Those within 0.3 eV can differ, since a flatter band nearby can outweigh that state.", "The rest of the states lies in shells that aren't named, such as most elements' outer s, or in no orbital, as between the atoms. Most metals' empty p shells aren't projected on, so their neighbours' counts and shares take in part of that weight.", "The d shell of Tb is wide enough to take in part of the neighbours' states, so its weight in the filled states can be too high.", "The remaining notes are on the crystal's structure and ground state.", "Tb is calculated as trivalent, with its 4f electrons held in the core, so their moment and levels are left out. Its PAW file is pslibrary's, regenerated with an added f projector that was set by agreement with VASP.", "Tb's filled 4f level can really lie above the anions' bands, and narrow the gap greatly.", "The gap in r²SCAN+rVV10 is usually too narrow, unless a real 4f level lies inside it."], "structure": {"cell": {"a": 8.632, "b": 8.814, "c": 9.268, "alpha": 77.37, "beta": 81.16, "gamma": 70.31}, "sites": [["N", "2i", 0.0669, 0.2296, 0.4582], ["H", "2i", 0.2028, 0.6148, 0.0032], ["H", "2i", 0.178, 0.9822, 0.9205], ["H", "2i", 0.2205, 1.0382, 0.0574], ["H", "2i", 0.2439, 0.4666, 0.8322], ["H", "2i", 0.372, 0.6745, 0.3458], ["H", "2i", 0.407, 0.3254, 0.0095], ["H", "2i", 0.3572, 0.5771, 0.8141], ["H", "2i", 0.401, 0.0713, 0.8387], ["H", "2i", 0.4326, 0.1671, 0.6793], ["H", "2i", 0.4431, 0.8433, 0.9626], ["Tb", "2i", 0.354, 0.165, 0.3301], ["C", "2i", 0.009, 0.1154, 0.2699], ["C", "2i", 0.0313, 0.299, 0.5776], ["C", "2i", 0.049, 0.8053, 0.595], ["C", "2i", 0.1254, 0.6658, 0.3467], ["C", "2i", 0.1663, 0.5844, 0.2139], ["C", "2i", 0.1714, 0.3354, 0.6248], ["C", "2i", 0.2102, 0.7712, 0.5285], ["C", "2i", 0.2482, 0.7011, 0.4014], ["C", "2i", 0.3431, 0.8086, 0.587], ["O", "2i", 0.0898, 0.927, 0.7821], ["O", "2i", 0.1427, 0.4014, 0.7354], ["O", "2i", 0.1552, 0.6824, 0.0873], ["O", "2i", 0.1601, 0.0985, 0.2234], ["O", "2i", 0.219, 0.4344, 0.2286], ["O", "2i", 0.2652, 1.0016, 0.962], ["O", "2i", 0.3023, 0.51, 0.8897], ["O", "2i", 0.3085, 0.2931, 0.5464], ["O", "2i", 0.3729, 0.9412, 0.5316], ["O", "2i", 0.4326, 0.7027, 0.6797], ["O", "2i", 0.4473, 0.2213, 0.0769], ["O", "2i", 0.4885, 0.0799, 0.7574]], "relaxed_in": "r²SCAN+rVV10", "starting_structure": "a measured one from the Crystallography Open Database"}, "values": {"filled_shells": {"N 2p": {"electrons_per_atom": 3.3, "centre_eV": -3.58, "lower_mark_eV": -7.7, "upper_mark_eV": -1.0}, "H 1s": {"electrons_per_atom": 0.4, "centre_eV": -6.4, "lower_mark_eV": -8.7, "upper_mark_eV": -3.6}, "Tb 5d": {"electrons_per_atom": 1.2, "centre_eV": -3.55, "lower_mark_eV": -7.2, "upper_mark_eV": -0.9}, "C 2p": {"electrons_per_atom": 2.2, "centre_eV": -5.21, "lower_mark_eV": -9.6, "upper_mark_eV": -1.0}, "O 2p": {"electrons_per_atom": 4.8, "centre_eV": -3.07, "lower_mark_eV": -7.1, "upper_mark_eV": -0.5}}, "shares_within_0.3_eV_of_the_valence_band_top_percent": {"O 2p": 80, "C 2p": 13, "N 2p": 2, "Tb 5d": 1, "the rest": 4}, "shares_within_0.3_eV_of_the_conduction_band_bottom_percent": {"C 2p": 62, "N 2p": 19, "O 2p": 13, "Tb 5d": 2, "the rest": 3}, "shares_of_the_highest_filled_state_percent": {"O 2p": 84, "C 2p": 8, "N 2p": 3, "the rest": 4}, "shares_of_the_lowest_empty_state_percent": {"C 2p": 62, "N 2p": 19, "O 2p": 13, "Tb 5d": 2, "the rest": 4}}, "ground_state": {"method": "r²SCAN+rVV10", "program": "our DFT code", "energy_above_hull_meV_per_atom": 101, "magnetic_order_without_4f_moments": "none"}, "run_times": {"this_property": ["Our DFT code, r²SCAN+rVV10 single point with density of states (66 atoms, 3×3×3 k-mesh, 294-point k-mesh for the density of states): 3.1 min on 16 vCPUs (AMD EPYC)."]}}